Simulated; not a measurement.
{"formula": "ScZr5Al2", "space_group": "Pbam", "property": "electric field gradients and quadrupole couplings", "method": {"name": "r²SCAN", "program": "dft", "known_error": "In our tests on 74 crystals, 83 quadrupole couplings of various elements lay typically 10% from the measured ones, and within 25% four times in five, though small ones can be far off."}, "notes": ["The gradients are for atoms at rest. Vzz is the tensor's principal value of largest size. A coupling is the size of eQVzz/h, for the isotope's tabulated quadrupole moment Q (Stone, IAEA, INDC(NDS)-0833, 2021). A site's number counts its element's sites in the structure's order."], "caution": "Some of these results are doubtful; see the notes after them.", "values": {"sites": {"Sc": {"Vzz_1e21_V_per_m2": 0.42, "asymmetry": 0.65, "isotope": "45Sc", "quadrupole_coupling_size_MHz": 2.26, "highest_NQR_line_MHz": 0.463}, "Zr1": {"Vzz_1e21_V_per_m2": 2.76, "asymmetry": 0.29, "isotope": "91Zr", "quadrupole_coupling_size_MHz": 11.7, "highest_NQR_line_MHz": 3.46}, "Zr2": {"Vzz_1e21_V_per_m2": 3.36, "asymmetry": 0.12, "isotope": "91Zr", "quadrupole_coupling_size_MHz": 14.3, "highest_NQR_line_MHz": 4.27}, "Zr3": {"Vzz_1e21_V_per_m2": 2.01, "asymmetry": 0.42, "isotope": "91Zr", "quadrupole_coupling_size_MHz": 8.55, "highest_NQR_line_MHz": 2.48}, "Al": {"Vzz_1e21_V_per_m2": 0.1, "asymmetry": 0.99, "isotope": "27Al", "quadrupole_coupling_size_MHz": 0.346, "highest_NQR_line_MHz": 0.092}}}, "structure": {"cell": {"a": 6.195, "b": 12.353, "c": 4.382}, "sites": [["Sc", "2a", 0, 0, 0], ["Zr", "2c", 0, 0.5, 0], ["Zr", "4g", 0.0036, 0.2501, 0], ["Zr", "4h", 0.2457, 0.6274, 0.5], ["Al", "4h", 0.2513, 0.3756, 0.5]], "relaxed_in": "r²SCAN", "starting_structure": "a calculated one from the Alexandria database"}, "ground_state": {"method": "r²SCAN", "program": "dft", "energy_above_hull_meV_per_atom": 12, "magnetic_order": "none"}, "notes_on_the_results": {"notes": ["By Löwdin's projections, Al's p orbital along the axis of Vzz holds 0.87 electrons, and the two across it 0.87 each on average. These counts move charge from anions to cations, so they compare only between sites with like neighbours, and to about 0.03 electron. In our tests an imbalance of under 0.2 electron followed the gradient poorly.", "At Sc, Zr1, Zr2 and Zr3, a coarser mesh of k-points may change the gradient by up to a quarter, or by 0.04 × 10²¹ V/m² where it is small.", "Where the asymmetry is near 1, Vzz's sign and axis say little."]}, "run_times": {"this_property": ["r²SCAN single point with electric field gradients, 2 runs (16 atoms): 12 s (252 k-points) and 20 s (576 k-points) on 16 vCPUs (AMD EPYC).", "r²SCAN single point (16 atoms, 252 k-points): 10 s on 16 vCPUs (AMD EPYC).", "Together these used 11 vCPU-minutes."]}}